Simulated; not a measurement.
{"material": "amorphous SiO₂/largely crystalline HfO₂ with an oxide layer of 50% La and 50% Mo", "family": "dipole layers between amorphous silica and largely crystalline hafnia", "design": {"dopant": "La", "codopant": "Mo", "share": 50}, "added_cations_1e14_per_cm2": {"La": 3.63, "Mo": 3.63}, "method": "Learned potentials made this structure. NEP89 quenched the two films, and PET-MAD relaxed them, and then, with every mass set to 25 u, melted the middle of the stack at 5000 K, held it at 3200 K for 4.5 ps, cooled it to 1400 K in 9 ps and then to 100 K, and relaxed it. r²SCAN at 500 eV (PAW, Γ point, dipole correction) then relaxed it for up to 12 steps, towards 0.12 eV/Å. Atoms tagged 0 stayed where the potentials put them, and those tagged 2 moved as one body. The undoped stacks' and crystalline oxides' values were calculated beforehand in the DFT code, with the same PAW files. A threshold shift is the vacuum step of a blank, which is the same stack with a layer of HfO₂, less this stack's.", "check_against_measurements": "This method missed its check: for six elements, differences between mean shifts were 0.32 V off, where 0.25 was allowed and predicting no change gives 0.44. That supports a large change's direction, and not its size. The other quantities are unchecked. No measured shift was compared for Mo.", "limits": "There is no silicon channel, gate metal or fixed charge, and the layer was put at the interface by hand. The potentials have no explicit long-range electrostatics. PET-MAD's energies favour large dipoles more than r²SCAN's do, so it probably exaggerates differences between layers. The slab's free faces can set its gap. The melt's height is fixed by an assumed volume for each oxide, which the added thickness mostly repeats.", "note": "This is one small glass. Its step scatters from glass to glass by 0.6 to 1.2 V, depending on the layer, so only the mean of many is a prediction. A state's shares are as the DFT code divides it among the atoms, and another division would give other shares.", "zero_of_the_shifts": "The blank only adds HfO₂ to HfO₂, which should shift nothing, yet its vacuum step lies 0.26 ± 0.05 V from that of the stack with no layer, for an unknown cause. So the zero of these shifts is unsure by about that much, and those from the blank were mostly more negative than the measured ones.", "threshold_shift_of_all_cells_V": {"mean": -0.446, "standard_error": 0.066, "cells": 127, "mean_from_the_stack_with_no_layer": -0.179}, "r2SCAN": {"vacuum_step_hafnia_less_silica_eV": -1.879, "slab_gap_eV": 2.98, "highest_filled_state_shares": {"O": 0.95, "Si": 0.03, "Hf": 0.0, "La": 0.02, "Mo": 0.0}, "lowest_empty_state_shares": {"O": 0.36, "Si": 0.02, "Hf": 0.04, "La": 0.0, "Mo": 0.58}, "threshold_shift_V": 0.497, "largest_force_left_eV_per_angstrom": 0.204, "dopants": {"La": {"effective_coordination_number": 4.45, "oxygen_bond_angstrom": 2.358, "share_of_its_oxygens_on_Si": 0.53, "share_of_its_oxygens_on_Hf": 0.18}, "Mo": {"effective_coordination_number": 3.96, "oxygen_bond_angstrom": 1.778, "share_of_its_oxygens_on_Si": 0.24, "share_of_its_oxygens_on_Hf": 0.35}}, "Si_O_Si_bridges": 41, "oxygens_on_one_Si": 13, "O_O_bonds": 0}, "structure_from_the_learned_potentials": {"cell_angstrom": [10.5, 10.5, 30.0], "elements": "O O O O O O O O Si O Si O O O Si O Si O O Si O Si O O Si Si Si O O O Si O O O Si O Si O O O Si O O O O O O O O Si Si Si Si O Si O O O O Si O O Si O Si O Si O O O Si Si Hf O O Hf Hf O O O O Hf O O O O O Hf O Hf O O O O Hf O O Hf O Hf O Hf O O O O O O Hf O O O O Hf Hf Hf O Hf O O Hf O O O Hf O Hf O O O Hf Hf O O Hf O Hf O O O Hf O Hf O O La O O O O Mo O Mo O La O O O O O La O La O O Mo O Mo O O", "tags": "00101010110110110010100000011110010101010110100010100010111100111010101121212222121221211112112121121212221122221211212211212212212211211112121111111111111111111111111111", "positions_angstrom": [[5.346, 7.885, 5.439], [6.791, 5.822, 5.84], [9.871, 0.395, 9.275], [0.037, 2.566, 6.655], [8.109, 6.936, 11.422], [3.437, 4.273, 8.074], [0.922, 5.171, 11.812], [1.665, 0.792, 5.687], [2.442, 8.418, 10.152], [7.8, 9.829, 10.336], [1.586, 2.216, 6.449], [7.222, 5.036, 9.793], [1.763, 9.862, 9.811], [2.336, 8.826, 7.185], [8.243, 0.568, 9.386], [1.614, 3.522, 9.705], [7.77, 0.373, 6.288], [4.191, 5.452, 5.815], [5.989, 5.585, 12.235], [1.474, 7.513, 7.662], [4.547, 3.451, 12.298], [8.383, 5.905, 6.109], [7.542, 0.557, 7.883], [5.347, 9.317, 7.635], [9.937, 8.491, 5.899], [5.214, 8.133, 8.75], [2.143, 9.734, 5.824], [10.268, 2.804, 11.495], [6.466, 8.762, 12.292], [4.026, 8.488, 9.789], [8.515, 2.591, 11.659], [5.153, 6.782, 7.835], [8.458, 3.424, 7.974], [2.263, 2.231, 12.029], [2.932, 2.97, 8.889], [4.449, 0.764, 12.02], [5.375, 6.476, 6.238], [9.541, 9.483, 19.175], [8.534, 5.994, 7.734], [2.358, 8.098, 11.72], [9.028, 3.075, 6.476], [5.564, 4.169, 14.678], [9.846, 4.8, 9.75], [8.937, 9.77, 5.988], [10.147, 8.598, 10.718], [9.098, 7.178, 5.362], [3.725, 9.862, 5.383], [1.899, 6.135, 6.882], [8.14, 4.153, 11.977], [8.52, 4.809, 8.844], [7.28, 8.408, 10.984], [2.922, 4.879, 6.643], [5.168, 9.394, 6.007], [10.449, 7.977, 7.353], [2.56, 7.272, 17.393], [0.84, 8.941, 5.12], [6.459, 7.841, 9.705], [8.008, 1.972, 10.231], [8.242, 1.593, 12.836], [0.81, 1.745, 12.444], [6.382, 10.398, 5.574], [2.355, 1.893, 7.835], [0.232, 10.033, 10.362], [3.95, 2.384, 9.974], [4.999, 4.709, 13.196], [8.192, 1.866, 5.78], [3.844, 2.164, 11.608], [2.261, 3.598, 5.851], [1.771, 7.26, 9.222], [8.988, 4.465, 5.624], [0.523, 4.17, 10.674], [7.346, 5.451, 11.362], [3.952, 2.418, 24.455], [5.229, 9.392, 14.983], [2.664, 4.171, 24.825], [5.401, 7.806, 19.564], [1.287, 4.17, 23.355], [0.165, 9.42, 23.058], [7.945, 5.913, 22.864], [7.939, 9.415, 22.864], [9.258, 4.293, 20.657], [3.949, 9.418, 24.456], [6.247, 5.958, 19.423], [5.418, 5.919, 23.057], [5.103, 7.668, 24.876], [1.561, 4.139, 21.239], [2.691, 9.418, 22.872], [5.679, 3.983, 19.192], [2.38, 9.924, 14.266], [0.252, 3.978, 19.346], [4.463, 2.096, 19.712], [7.909, 7.667, 24.816], [6.93, 2.325, 19.164], [4.052, 7.561, 21.097], [1.286, 7.671, 23.357], [0.934, 7.433, 17.483], [2.658, 0.668, 24.827], [2.789, 9.254, 20.801], [1.47, 7.673, 21.205], [3.955, 5.918, 24.453], [7.332, 4.295, 17.651], [6.538, 4.17, 23.35], [0.316, 10.14, 16.334], [10.35, 7.671, 24.88], [5.105, 4.169, 24.878], [2.661, 7.671, 24.828], [9.018, 6.555, 18.867], [1.138, 5.809, 19.454], [9.198, 9.418, 24.448], [2.695, 5.922, 22.872], [0.167, 2.421, 23.059], [5.414, 9.42, 23.06], [6.816, 0.652, 21.173], [9.2, 2.419, 24.448], [5.792, 0.638, 19.364], [2.86, 2.605, 20.758], [5.101, 0.67, 24.88], [0.27, 0.608, 19.659], [7.908, 0.671, 24.813], [10.348, 0.669, 24.877], [0.132, 7.682, 19.508], [6.849, 9.33, 19.212], [7.911, 4.172, 24.826], [6.768, 7.73, 21.184], [6.531, 0.67, 23.348], [7.941, 2.427, 22.865], [8.209, 9.384, 20.768], [0.17, 5.921, 23.064], [10.352, 4.168, 24.879], [1.558, 2.39, 19.266], [1.284, 0.67, 23.355], [9.199, 5.917, 24.451], [6.781, 4.074, 21.1], [9.421, 0.627, 21.144], [6.534, 7.67, 23.347], [5.621, 7.895, 17.381], [2.744, 5.979, 20.7], [4.354, 9.734, 19.707], [2.768, 1.027, 16.592], [2.693, 2.416, 22.873], [8.015, 6.015, 20.595], [5.415, 2.42, 23.059], [8.208, 2.434, 20.736], [9.294, 7.658, 21.092], [4.695, 4.268, 17.349], [0.17, 7.243, 12.402], [10.221, 4.203, 17.401], [1.824, 0.683, 21.182], [7.775, 9.383, 16.131], [0.345, 0.323, 11.804], [6.033, 9.382, 16.505], [2.924, 6.1, 16.341], [3.985, 4.654, 15.707], [1.49, 9.425, 19.309], [9.204, 0.326, 14.434], [3.861, 5.646, 13.895], [2.899, 3.438, 15.396], [3.373, 7.038, 18.802], [0.425, 1.73, 13.966], [8.526, 2.428, 15.799], [9.389, 7.542, 16.292], [9.573, 2.208, 19.194], [4.295, 9.188, 12.743], [3.04, 8.724, 16.786], [5.632, 0.421, 17.308], [2.07, 10.118, 15.983], [3.962, 4.432, 20.314], [8.64, 4.008, 16.524], [8.678, 5.379, 15.393], [9.827, 8.323, 14.301]]}, "structure_after_r2SCAN": {"cell_angstrom": [10.5, 10.5, 30.0], "elements": "O O O O O O O O Si O Si O O O Si O Si O O Si O Si O O Si Si Si O O O Si O O O Si O Si O O O Si O O O O O O O O Si Si Si Si O Si O O O O Si O O Si O Si O Si O O O Si Si Hf O O Hf Hf O O O O Hf O O O O O Hf O Hf O O O O Hf O O Hf O Hf O Hf O O O O O O Hf O O O O Hf Hf Hf O Hf O O Hf O O O Hf O Hf O O O Hf Hf O O Hf O Hf O O O Hf O Hf O O La O O O O Mo O Mo O La O O O O O La O La O O Mo O Mo O O", "tags": "00101010110110110010100000011110010101010110100010100010111100111010101121212222121221211112112121121212221122221211212211212212212211211112121111111111111111111111111111", "positions_angstrom": [[5.346, 7.885, 5.439], [6.791, 5.822, 5.84], [9.87, 0.41, 9.326], [0.037, 2.566, 6.655], [8.148, 6.916, 11.398], [3.437, 4.273, 8.074], [0.985, 5.169, 11.768], [1.665, 0.792, 5.687], [2.449, 8.438, 10.148], [7.781, 9.812, 10.321], [1.586, 2.216, 6.449], [7.229, 5.009, 9.798], [1.76, 9.877, 9.818], [2.336, 8.826, 7.185], [8.235, 0.561, 9.393], [1.608, 3.519, 9.677], [7.77, 0.373, 6.288], [4.191, 5.452, 5.815], [6.044, 5.596, 12.228], [1.474, 7.513, 7.662], [4.663, 3.424, 12.21], [8.383, 5.905, 6.109], [7.542, 0.557, 7.883], [5.347, 9.317, 7.635], [9.937, 8.491, 5.899], [5.214, 8.133, 8.75], [2.143, 9.734, 5.824], [10.302, 2.827, 11.459], [6.436, 8.689, 12.244], [4.033, 8.496, 9.792], [8.559, 2.557, 11.669], [5.153, 6.782, 7.835], [8.458, 3.424, 7.974], [2.335, 2.297, 11.984], [2.932, 2.97, 8.889], [4.48, 0.754, 11.97], [5.375, 6.476, 6.238], [9.684, 9.502, 18.853], [8.534, 5.994, 7.734], [2.367, 8.124, 11.721], [9.028, 3.075, 6.476], [5.522, 4.172, 14.615], [9.85, 4.828, 9.746], [8.937, 9.77, 5.988], [10.146, 8.667, 10.824], [9.098, 7.178, 5.362], [3.725, 9.862, 5.383], [1.899, 6.135, 6.882], [8.156, 4.114, 11.983], [8.52, 4.809, 8.844], [7.289, 8.376, 10.949], [2.922, 4.879, 6.643], [5.168, 9.394, 6.007], [10.449, 7.977, 7.353], [2.691, 7.506, 17.185], [0.84, 8.941, 5.12], [6.476, 7.811, 9.672], [7.998, 1.955, 10.257], [8.422, 1.53, 12.85], [0.882, 1.846, 12.422], [6.382, 10.398, 5.574], [2.355, 1.893, 7.835], [0.253, 10.079, 10.417], [3.981, 2.366, 9.925], [5.026, 4.694, 13.118], [8.192, 1.866, 5.78], [3.903, 2.162, 11.55], [2.261, 3.598, 5.851], [1.761, 7.281, 9.232], [8.988, 4.465, 5.624], [0.533, 4.182, 10.64], [7.389, 5.426, 11.358], [4.128, 2.492, 24.173], [5.446, 9.378, 14.862], [2.839, 4.245, 24.543], [5.556, 7.883, 19.343], [1.463, 4.244, 23.073], [0.34, 9.494, 22.776], [8.12, 5.987, 22.582], [8.115, 9.489, 22.582], [9.421, 4.37, 20.373], [4.125, 9.492, 24.174], [6.405, 6.032, 19.2], [5.594, 5.993, 22.775], [5.279, 7.742, 24.594], [1.696, 4.209, 20.955], [2.866, 9.492, 22.59], [5.809, 4.063, 18.962], [2.411, 10.284, 14.364], [0.397, 4.075, 19.037], [4.622, 2.176, 19.479], [8.084, 7.741, 24.534], [7.085, 2.41, 18.905], [4.21, 7.63, 20.867], [1.462, 7.745, 23.075], [1.058, 7.595, 17.228], [2.834, 0.742, 24.544], [2.946, 9.332, 20.53], [1.626, 7.741, 20.945], [4.13, 5.992, 24.171], [7.406, 4.375, 17.373], [6.714, 4.244, 23.068], [0.721, 10.864, 16.783], [10.525, 7.745, 24.598], [5.281, 4.243, 24.595], [2.836, 7.745, 24.546], [9.17, 6.609, 18.614], [1.297, 5.89, 19.159], [9.373, 9.492, 24.166], [2.87, 5.996, 22.589], [0.343, 2.495, 22.777], [5.589, 9.495, 22.778], [6.989, 0.721, 20.897], [9.375, 2.494, 24.166], [5.946, 0.729, 19.101], [2.975, 2.664, 20.459], [5.276, 0.744, 24.597], [0.422, 0.675, 19.148], [8.083, 0.745, 24.531], [10.523, 0.743, 24.595], [0.302, 7.763, 19.268], [7.006, 9.402, 18.938], [8.086, 4.246, 24.544], [6.938, 7.821, 20.923], [6.706, 0.744, 23.065], [8.117, 2.501, 22.582], [8.388, 9.474, 20.471], [0.346, 5.995, 22.782], [10.528, 4.242, 24.597], [1.719, 2.509, 18.927], [1.46, 0.744, 23.073], [9.375, 5.991, 24.168], [6.952, 4.151, 20.847], [9.592, 0.709, 20.729], [6.709, 7.744, 23.065], [5.773, 7.892, 17.194], [2.898, 6.052, 20.427], [4.532, 9.826, 19.49], [3.392, 1.309, 16.548], [2.868, 2.49, 22.591], [8.169, 6.082, 20.342], [5.591, 2.495, 22.777], [8.392, 2.502, 20.439], [9.456, 7.736, 20.828], [4.705, 4.444, 17.234], [0.22, 7.211, 12.406], [10.279, 4.41, 17.106], [1.972, 0.771, 20.856], [8.016, 9.288, 15.987], [0.438, 0.388, 11.847], [6.274, 9.385, 16.368], [3.121, 6.415, 16.081], [3.965, 4.791, 15.604], [1.65, 9.469, 19.056], [9.513, 0.349, 14.475], [3.849, 5.625, 13.73], [2.745, 3.668, 15.451], [3.471, 7.195, 18.6], [0.542, 1.919, 13.95], [8.618, 2.309, 15.746], [9.435, 7.279, 16.16], [9.716, 2.338, 18.85], [4.308, 9.216, 12.744], [3.22, 8.994, 16.731], [5.917, 0.489, 17.061], [2.377, 10.542, 16.097], [4.11, 4.505, 20.088], [8.709, 3.964, 16.279], [8.692, 5.223, 15.026], [10.097, 8.365, 14.371]]}, "run_times": ["melt and quench of 2 cells with the learned potential PET-MAD, 64 runs (170 atoms): 2,538 to 6,444 s each on 4 vCPUs (AMD EPYC, Intel Xeon).", "r²SCAN relaxation, 128 runs (170 atoms): 143 to 1,009 s each on 16 vCPUs (AMD EPYC, Intel Xeon).", "HSE06 single point, 4 runs (170 atoms): 505 to 1,265 s each on 16 vCPUs (AMD EPYC, Intel Xeon)."]}